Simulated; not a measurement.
{"formula": "LiOsF6", "space_group": "R-3", "property": "a calculation that gave no result", "of": {"calculation": "magnetocrystalline anisotropy", "settings": {"functional": "r2SCAN", "self-consistent": false}}, "method": {"name": "magnetocrystalline anisotropy, for the crystal as relaxed in r²SCAN", "program": "dft"}, "notes": ["The remaining notes are on the crystal's structure and ground state.", "With spin–orbit coupling a gap in r²SCAN is usually too narrow, so it needn't be nearer the real one than the gap without.", "The magnetic orders were compared without spin–orbit coupling, which is strong on Os, and can change which is lowest.", "r²SCAN can choose the wrong magnetic order, or give one to a crystal that really has none."], "caution": "The crystal's structure or ground state is in some doubt; see the notes after the results.", "structure": {"cell": {"a": 5.052, "c": 13.583}, "sites": [["Li", "3a", 0, 0, 0], ["Os", "3b", 0, 0, 0.5], ["F", "18f", 0.0117, 0.3822, 0.2471]], "relaxed_in": "r²SCAN", "starting_structure": "a calculated one from the Materials Project"}, "ground_state": {"method": "r²SCAN", "program": "dft", "energy_above_hull_meV_per_atom": 0, "magnetic_order": "antiferromagnetic"}, "notes_on_the_results": {"notes": ["The anisotropy is not settled, since second variation couldn't be solved, and self-consistent runs alone aren't made for an order of so low a symmetry. The finest k-mesh has 54 points, with a smearing of 0.05 eV.", "The remaining notes are on the crystal's structure and ground state.", "Without a U, the gap in r²SCAN of a compound with moments on an open d shell can be several times too narrow."]}, "run_times": {"this_calculation": ["r²SCAN single point with force-theorem magnetic anisotropy, stopped by an error (16 atoms, 54 k-points, spin-polarised): 21 s on 16 vCPUs (AMD EPYC).", "r²SCAN single point (16 atoms, 54 k-points, spin-polarised): 11 s on 16 vCPUs (AMD EPYC).", "pymatgen, Ewald sums of magnetic dipoles: 1 s on 4 vCPUs (AMD EPYC).", "Together these used 8.6 vCPU-minutes."]}}